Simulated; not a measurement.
{"formula": "Mn2ZnN", "space_group": "Cmcm", "property": "Bader charges", "method": {"name": "r²SCAN, with Bader's analysis of the density", "program": "our DFT code", "known_error": "In our tests on over 100 crystals, our DFT code's and VASP's mean charges of an element differed by 0.01 e in the median, and by about 0.3 e at most, in perchlorates, where our DFT code's match a calculation with all the electrons."}, "notes": ["A Bader charge is not an oxidation state: in a salt it's usually smaller, and in an alloy it also counts how the atoms share the space.", "Our own script averages the atoms' charges, and gives any maximum of the density on a bond between two like atoms of a non-metal or metalloid to those atoms.", "Electrons between the atoms, as in an electride, count as an atom's unless the density has a maximum there.", "The remaining notes are on the crystal's structure and ground state.", "r²SCAN can give a metal moments that are too large, or that the real one lacks, and can choose the wrong order.", "r²SCAN's large moments on Mn made several metals' volumes over 5% too large in our tests."], "values": {"mean_charges_e": {"Mn": 0.91, "Zn": -0.26, "N": -1.56}, "mean_basin_volumes_Å3": {"Mn": 10.7, "Zn": 15.9, "N": 9.8}}, "structure": {"cell": {"a": 2.997, "b": 4.801, "c": 13.096}, "sites": [["Mn", "8f", 0, 0.3342, 0.0876], ["Zn", "4c", 0, 0.68, 0.25], ["N", "4a", 0, 0, 0]], "relaxed_in": "r²SCAN", "starting_structure": "a calculated one from the Open Quantum Materials Database"}, "ground_state": {"method": "r²SCAN", "program": "our DFT code", "energy_above_hull_meV_per_atom": 16, "magnetic_order": "antiferromagnetic"}, "notes_on_the_results": {"notes": ["The remaining notes are on the crystal's structure and ground state.", "The crystal's relaxation began in space group P6_3/mmc with 8 atoms in the primitive cell, and didn't keep that symmetry."]}, "run_times": {"this_property": ["Our DFT code, r²SCAN single point with Bader charges (16 atoms, 468 k-points, spin-polarised): 35 s on 16 vCPUs (AMD EPYC)."]}}